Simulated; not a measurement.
{"property": "adsorption energy", "adsorbate": "AlMe2(OiPr)", "adsorbate_name": "isopropoxodimethylaluminium", "adsorbate_formula": "C5H13AlO", "surface": "bare Cu(111)", "series": ["Adsorption of compounds of Al on bare Cu(111), changing the ligands", "Adsorption of the compounds MMe2(OiPr) on bare Cu(111), changing the central atom M", "Adsorption of AlMe2(OiPr) on the close-packed faces of bare metals, changing the metal", "Adsorption of AlMe2(OiPr) on the metals, nitrides and oxides that meet in selective deposition, changing the surface"], "definition": "The energy of the slab with one adsorbate, less those of the relaxed clean slab and the free adsorbate, so that a negative one means binding. It has no zero-point, thermal or spin–orbit term.", "method": "Plane-wave PAW DFT, with a dipole correction and Gaussian smearing of 0.2 eV, extrapolated to none. r²SCAN+rVV10 relaxed the slabs at a cutoff of 570 eV with a shifted 2×2 mesh, and their energies are single points with a shifted 3×3 mesh. rev-vdW-DF2 and vdW-DF2 each relaxed the lowest structure and its references again, with no search of its own (so a looser form may be lower in it) and with the slab scaled to its own lattice, at 510 eV (570 for vdW-DF2). The free adsorbate is in a box, at Γ with 0.01 eV of smearing, relaxed from a conformer that the learned potential OrbMol chose. The DFT code's cutoffs are the middle of a smooth edge, and its single points have its search for lower electronic states. The slab's runs have no spin.", "slab": "The slab was cut from the bulk crystal, with 4 atomic layers. The lowest 2 are held at the bulk's places. Its pattern was then repeated in a wider cell. Its cell has 108 Cu, and one adsorbate on one side, which is 0.67 per nm².", "search": "The learned potential PET-MAD with D3 and another learned potential proposed poses from 240 starts and 48 further moves. DFT took a few steps in 8 trials, and went on to relax 4. The search was for the whole molecule, and didn't look for its reactions, whose products may lie much lower. Starts were put in contact, so a barrier may lie between the gas and a structure here.", "known_errors": "Against 16 measured energies of NH₃ and small organic molecules on Cu, Ag, Au and Pt, r²SCAN+rVV10 failed our check. It missed them by 0.22 eV on average (31% of their mean), always binding too strongly, and changes between like cases by 0.22 eV (42%). The other methods' errors in the energies were 11% in rev-vdW-DF2, 34% in vdW-DF2 and 55% in RPBE (4 cases). None of those adsorbates had Al. Against the RPA on its own structures, on Cu, Ru, Mo and TiN, r²SCAN+rVV10 bound molecules more strongly by 0.42 eV on average (44%, in 38 cases), and atoms and radicals by 0.45 eV (12%, in 17). rev-vdW-DF2 did so by 21% and 13%. In 70 random cases, two searches that were at least as thorough as this one differed by over 0.05 eV in five (by up to 1.2 eV, or about 50%), and in a sixth only one of them found a minimum with the molecule whole. So a lower structure is missed in a few per cent or more. In 25 cases, 1.3 to 2 times the area moved the energy by 0.02 eV on average (1%), and 0.19 at most. On ten metallic faces two more held layers moved CO's and O's energies by 0.06 eV on average (2%), and by 0.13 at most.", "notes": ["The energies count from a single molecule, but its vapour can be largely dimers or larger clusters, from which it would bind less strongly."], "adsorption_energy_eV": {"r²SCAN+rVV10": -1.56, "rev-vdW-DF2": -1.18, "vdW-DF2": -0.66}, "agreement": "The 3 functionals agree on the sign. They span 0.90 eV, or 58% of r²SCAN+rVV10's value.", "log10_of_the_desorption_rate_per_s": {"about": "Only an estimate, which takes the binding energy for the barrier. Its prefactor of 1e16 per second is assumed, and could be off by two or three powers of ten. Each 0.1 eV of error in the energy is about another, and r²SCAN+rVV10 mostly binds too strongly, so the true rate is probably higher, and may lie outside the range. A reaction may come first.", "150 °C": {"r²SCAN+rVV10": -3, "range_over_the_functionals": [-3, 8]}, "300 °C": {"r²SCAN+rVV10": 2, "range_over_the_functionals": [2, 10]}}, "in_r²SCAN+rVV10": {"geometry": {"about": "A bond here is a distance within 0.4 Å of the sum of two covalent radii, or 0.3 Å with H.", "binding": "Its O is bonded to 1 Cu of the surface; its Al is bonded to 2 Cu of the surface.", "bonds_to_the_surface": {"adsorbate O (which had bonds to 1 C and 1 Al) to surface Cu": {"ang": [2.01], "bond_index_ICOBI": [0.16]}, "adsorbate Al (which had bonds to 2 C and 1 O) to surface Cu": {"ang": [2.65, 2.68], "bond_index_ICOBI": [0.24, 0.22]}}, "height_of_its_lowest_O_over_the_outermost_Cu_ang": 2.16, "its_most_changed_bonds_free_and_adsorbed_ang": {"Al–O": [[1.698, 1.799]], "Al–C": [[1.94, 1.974], [1.949, 1.974]], "C–O": [[1.416, 1.435]]}, "largest_move_in_the_slab_but_for_H_ang": {"Cu": 0.16}, "shortest_distance_to_its_periodic_images_ang": 7.15}, "parts_of_the_energy_eV": {"straining_the_slab": 0.08, "straining_the_adsorbate": 0.8, "joining_the_two_in_those_shapes": -2.44}, "rVV10's_term_within_the_whole_eV": -0.65, "bader_charges_e": {"net_on_the_adsorbate's_atoms": 0.04, "at_its_closest_bonds_before_and_after": {"adsorbate O (which had bonds to 1 C and 1 Al)": [-1.43, -1.35], "adsorbate Al (which had bonds to 2 C and 1 O)": [2.4, 2.33], "surface Cu": [-0.03, 0.21]}}, "dipole_of_the_free_adsorbate_debye": 0.88, "work_function_clean_and_covered_eV": [4.94, 4.48], "d_band_centre_of_the_clean_site_from_the_fermi_level_eV": {"Cu": -2.6}, "structure": {"about": "In Å, from the slab's nearest atom, with z along the outward normal.", "cell_ang": [[13.081, 0.0, 0.0], [-6.541, 11.329, 0.0], [0.0, 0.0, 30.0]], "adsorbate": ["Al 0.96 1.74 2.16", "C -0.25 3.08 2.95", "H -0.33 2.84 4.02", "H -1.27 3.08 2.54", "H 0.13 4.11 2.88", "C 2.75 1.54 2.96", "H 3.34 2.46 2.89", "H 3.36 0.73 2.54", "H 2.61 1.33 4.03", "C 0.41 -2.00 3.06", "C -0.30 -0.67 3.09", "C -1.81 -0.81 3.07", "O 0.13 0.15 2.00", "H 0.15 -2.61 3.93", "H 1.49 -1.86 3.03", "H 0.11 -2.57 2.16", "H -0.01 -0.14 4.02", "H -2.30 0.17 3.05", "H -2.12 -1.37 2.18", "H -2.16 -1.36 3.94"], "nearest_atoms_of_the_slab": ["Cu 0.00 0.00 0.00", "Cu 0.01 -2.53 -0.18", "Cu -2.20 -1.25 -0.17", "Cu 0.03 2.57 -0.17", "Cu 2.20 1.32 -0.17", "Cu -2.17 3.80 -0.18", "Cu 4.38 0.02 -0.18", "Cu 0.01 5.07 -0.17", "Cu 4.39 2.55 -0.17", "Cu 2.22 -1.25 -0.18", "Cu 2.19 3.80 -0.15", "Cu 2.20 -3.77 -0.17", "Cu -2.17 -3.77 -0.17", "Cu -2.19 1.29 -0.18", "Cu 0.01 -5.03 -0.17", "Cu -4.36 -2.50 -0.17", "Cu -4.36 0.02 -0.17"]}}, "as_the_other_functionals_relaxed_it": {"rev-vdW-DF2": {"lattice_longer_by_percent": 1.3, "bond_from_its_O_to_Cu_ang": 2.04}, "vdW-DF2": {"lattice_longer_by_percent": 5.4, "bond_from_its_O_to_Cu_ang": 2.15}}, "orbital_levels_from_the_vacuum_eV": {"about": "An empty level within 1.2 eV of the vacuum is left out.", "r²SCAN+rVV10": {"free_adsorbate": {"highest_filled": -6.43}}}, "runs_below": "They are those on the slab with its adsorbate, and any that ran out of memory. The references' had like inputs, and are left out with their warnings. The first steps were stopped after six on purpose, which the DFT code can call a failure.", "run_times": ["run in the DFT code that needed more memory, 2 runs: 39 to 183 s each on 8 vCPUs (AMD EPYC).", "relaxations with a learned potential, and not DFT (128 atoms): 39 s on one shared H100.", "search for poses with the learned potential PET-MAD-S 1.6.0 and D3 (128 atoms): 2,296 s on 16 vCPUs (AMD EPYC).", "r²SCAN+rVV10 first steps from several poses in the DFT code, 2 runs (128 atoms): 2,716 to 3,482 s each on 8 vCPUs (AMD EPYC).", "r²SCAN+rVV10 relaxation, 4 runs (128 atoms): 239 to 1,914 s each on 8 vCPUs (AMD EPYC).", "r²SCAN+rVV10 single point, 2 runs (128 atoms): 675 to 1,955 s each on 16 vCPUs (AMD EPYC, Intel Xeon).", "rev-vdW-DF2 relaxation (128 atoms): 1,279 s on 8 vCPUs (Intel Xeon).", "rev-vdW-DF2 single point (128 atoms): 183 s on 16 vCPUs (AMD EPYC).", "vdW-DF2 relaxation (128 atoms): 630 s on 16 vCPUs (AMD EPYC).", "vdW-DF2 single point (128 atoms): 129 s on 32 vCPUs (AMD EPYC)."]}